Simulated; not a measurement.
{"formula": "GaSb", "space_group": "F-43m", "property": "Raman spectrum", "method": {"name": "harmonic modes at Γ, from force constants by displacements in r²SCAN+rVV10, and Born charges and Raman tensors by perturbation theory in r²SCAN, with Placzek's formula for a powder's areas at 532 nm and 300 K, off resonance", "program": "The DFT code, with our own scripts for the modes, their symmetries and their areas", "known_error": "In our tests on 40 insulators, half of 110 measured Raman lines were met within 1.4%, and nine in ten within 7%."}, "notes": ["Stability away from Γ wasn't calculated.", "The values leave out spin–orbit coupling.", "The remaining notes are on the crystal's structure and ground state.", "Without spin–orbit coupling, a narrow gap in r²SCAN+rVV10 of a compound of Sb, Te, Hg or Tl can be too wide as well as too narrow.", "With spin–orbit coupling a gap in r²SCAN+rVV10 is usually too narrow, so it needn't be nearer the real one than the gap without."], "caution": "Some of these results are doubtful; see the notes after them.", "values": {"lines_allowed_by_symmetry": 1, "strongest_line_cm-1": 227, "strongest_line_percent_of_area": null, "strongest_line_efficiency_1e-9_per_cm_per_sr": null, "total_efficiency_1e-9_per_cm_per_sr": null, "lines": [{"frequency_cm-1": 227, "symmetry": "T2", "area_percent_of_strongest": null, "kinetic_energy_and_motion": "Ga 64%, Sb 36%"}], "optical_modes_by_where_symmetry_allows_them": {"Raman and infrared": "T2"}, "mean_electronic_permittivity": 15.17}, "measured": ["The measured highest Raman-active phonon that isn't an LO mode is 226 cm⁻¹, by Raman scattering, on a bulk sample (quoted by arXiv:cond-mat/0204031, 2002).", "A measured frequency includes anharmonicity, which a harmonic one leaves out, and a mode that the measurement doesn't see can lie higher.", "Measured: electronic permittivity 14.44 (300 K, reflectance and oscillator fit).", "Measured: electronic permittivity 14 (zincblende, 300 K, square of refractive index).", "Measured: electronic permittivity 14.44 (zincblende, 4 K, infrared reflectivity)."], "structure": {"cell": {"a": 6.104}, "sites": [["Ga", "4a", 0, 0, 0], ["Sb", "4c", 0.25, 0.25, 0.25]], "relaxed_in": "r²SCAN+rVV10", "starting_structure": "a calculated one from the Materials Project"}, "ground_state": {"method": "r²SCAN+rVV10", "program": "dft", "energy_above_hull_meV_per_atom": 0, "magnetic_order": "none"}, "notes_on_the_results": {"notes": ["In r²SCAN+rVV10 the least direct gap is only 0.51 eV, which is too small for us to rely on a response of third order. So the lines' areas are unsettled, and nothing that rests on them counts as a value.", "This crystal's measured lines, matched by symmetry and order, are from Liu et al. (arXiv:1704.04770; at 300 K).", "By the unsettled areas, the line of largest area, at 227 cm⁻¹ and of symmetry T2, has an efficiency of 43908 × 10⁻⁹ per cm and steradian.", "With a least direct gap of only 0.51 eV in r²SCAN+rVV10, the Raman strengths are rough, and in our test a gap of 1.2 eV gave ZnO the wrong strongest line. They grow fast as a gap narrows, so any error in the gap shows in them, and a laser of 2.33 eV that is near the real gap, or above it, gives other strengths, by resonance.", "Polar modes are given at their transverse frequencies, with only the Raman area that is scattered near those. Their longitudinal and oblique waves scatter at other frequencies, up to 235 cm⁻¹, and are left out of the lines, the total and the shares."]}, "run_times": {"this_property": ["r²SCAN+rVV10 finite-difference Γ-point phonons with their ground state (2 atoms, 9×9×9 k-mesh): 76 s on 4 vCPUs (Intel Xeon).", "r²SCAN DFPT permittivity and Born charges with their ground state (2 atoms, 9×9×9 k-mesh, 12×12×12 k-mesh for the field's response in a reduced basis): 2.2 min on 4 vCPUs (Intel Xeon).", "r²SCAN DFPT Raman tensors and χ⁽²⁾ with their ground state (2 atoms, 6×6×6 k-mesh, 8×8×8 k-mesh for the field's response in a reduced basis): 3.3 min on 16 vCPUs (Intel Xeon).", "Together these used 67 vCPU-minutes."]}}